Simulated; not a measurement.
{"guest": "Sn", "face": "Mo(100)", "about": "Sn in place of Mo, from the face inwards. That bears on whether it gathers at the face of a growing film of Mo, or is buried in it.", "method": "Plane-wave PAW DFT in VASP 6.6.1, with its usual datasets at 450 eV. rev-vdW-DF2 made the structures, from the proposals of the learned potential PET-MAD. RPBE, BEEF-vdW and r²SCAN+rVV10 are single points on those, with all lengths scaled to each one's own lattice. The face is an ideal one, in a small cell with no other defect, and energies are electronic unless they say otherwise. The slab is Mo56, 9.3 Å thick with its lowest 16 atoms held, in a cell of 0.79 nm² by 22.9 Å. Its k-mesh is 3×3 for structures and 4×4 shifted for energies, which are extrapolated from a Gaussian smearing of 0.2 eV, and have a dipole correction. The slab's runs have no spin, and each state was tested for a magnet from one start in rev-vdW-DF2. Against rev-vdW-DF2's, lengths are +0.9% in RPBE, +0.6% in BEEF-vdW, +0.0% in r²SCAN+rVV10. The guest is counted from solid α-Sn, and the atom that it replaces from solid Mo.", "search": "One Mo atom was replaced in each of 4 of its planes. At each site, PET-MAD relaxed 32 starts up to 1.5 Å off the site, and DFT the lowest one or two that stayed within 2.4 Å of it and left the other atoms on theirs. Any structure in which whole planes of the film had slid was set aside, even if lower, since these values are for the unfaulted film. The guest may be lower between the atoms, on top of the face, or where a neighbour has filled the site, none of which is sought here, and nor is any barrier.", "known_errors": ["Our check against measurements, mostly quoted ones, had only lone atoms in pure metals, with no halogen and only two on a lattice site. It added the interstitials' zero-point energies. For the deepest H's energy against the enthalpy of solution in the bulk, in 14 cases (H), rev-vdW-DF2 was off by a mean 0.11 eV (24% of their mean size), and by 21% in the changes between them, which met our mark. The first figure is 42% in RPBE, 52% in BEEF-vdW and 23% in r²SCAN+rVV10. For the face's state against the deepest, beside the enthalpy of segregation, in 15 cases (C, S, Si and H), rev-vdW-DF2 was off by a mean 0.29 eV (23% of their mean size), and by 56% in the changes between them, which missed our mark. The first figure is 25% in RPBE, 25% in BEEF-vdW and 30% in r²SCAN+rVV10. Those on a lattice site were off by 0.70 eV (50%) and 0.75 eV (79%), against measurements that we had marked beforehand as weak.", "In random samples, the differences between a case's states and tops moved by a mean 0.01 eV (1% of their mean size) and at most 0.10 eV, in 174 cases, with two more k-points each way in rev-vdW-DF2. Lone atoms' formation energies then moved by a mean 0.01 eV (1% of their mean size) and at most 0.14 eV, in 171 cases. The Bader charges' grid wasn't tested.", "Our DFT code, a second code with its own datasets, differed on the energies between states and tops by a mean 0.02 eV (1% of their mean size) and at most 0.14 eV, in 122 cases, and in r²SCAN+rVV10 by a mean 0.02 eV (1% of their mean size) and at most 0.15 eV, in 122 cases. It didn't repeat the formation energies.", "On lattice sites, a larger slab moved those differences in rev-vdW-DF2 by a mean 0.11 eV (13% of their mean size) and at most 0.53 eV, in 18 cases, and the formation energies by a mean 0.09 eV (5% of their mean size) and at most 0.59 eV, in 20 cases.", "Between the atoms, a larger slab moved those differences in rev-vdW-DF2 by a mean 0.08 eV (4% of their mean size) and at most 0.37 eV, in 9 cases, and the formation energies by a mean 0.05 eV (4% of their mean size) and at most 0.20 eV, in 9 cases.", "With three times the starts, on the same potential, 1 of 119 states and 1 of 15 tops were new or over 0.05 eV lower."], "sites": [{"site_under_the_outermost_atoms_Å": 0.0, "the_guest_lies": "in the site", "formation_energy_eV": {"rev-vdW-DF2": -1.99, "RPBE": -1.78, "BEEF-vdW": -1.88, "r²SCAN+rVV10": -2.01, "range": "0.23 eV, 12% of their mean size", "signs": "agree"}, "energy_over_that_at_4.6_Å_eV": {"rev-vdW-DF2": -3.04, "RPBE": -2.93, "BEEF-vdW": -2.96, "r²SCAN+rVV10": -2.97, "range": "0.11 eV, 4% of their mean size", "signs": "agree"}, "in_rev-vdW-DF2": {"move_off_the_site_Å": 0.5, "height_over_the_clean_face's_outermost_atoms_Å": 0.45, "nearest_neighbours_Å": {"Mo": [2.95, 2.95, 2.95, 2.95, 3.19, 3.19, 3.19, 3.19, 3.44]}, "bader_charge_e": -0.18, "largest_move_of_a_film_atom_Å": 0.22, "it_and_its_neighbours_Å": "Sn 0.00 0.00 0.45; Mo 0.00 -2.26 -1.44; Mo -2.26 0.00 -1.44; Mo 0.00 2.26 -1.44; Mo 2.26 0.00 -1.44; Mo 2.23 -2.23 -0.04; Mo 2.23 2.23 -0.04; Mo -2.23 -2.23 -0.04; Mo -2.23 2.23 -0.04; Mo 0.00 0.00 -2.98"}}, {"site_under_the_outermost_atoms_Å": 1.4, "the_guest_lies": "in the site", "formation_energy_eV": {"rev-vdW-DF2": 0.45, "RPBE": 0.6, "BEEF-vdW": 0.51, "r²SCAN+rVV10": 0.43, "range": "0.17 eV, 34% of their mean size", "signs": "agree"}, "energy_over_that_at_4.6_Å_eV": {"rev-vdW-DF2": -0.6, "RPBE": -0.55, "BEEF-vdW": -0.57, "r²SCAN+rVV10": -0.53, "range": "0.07 eV, 12% of their mean size", "signs": "agree"}, "in_rev-vdW-DF2": {"move_off_the_site_Å": 0.52, "height_over_the_clean_face's_outermost_atoms_Å": -0.92, "nearest_neighbours_Å": {"Mo": [2.93, 2.93, 2.93, 2.93, 3.05, 3.05, 3.05, 3.05, 3.15, 3.15, 3.15, 3.15]}, "bader_charge_e": -0.25, "largest_move_of_a_film_atom_Å": 0.74, "it_and_its_neighbours_Å": "Sn 0.00 0.00 -0.92; Mo 2.74 -0.01 0.13; Mo 0.00 -2.74 0.13; Mo -2.74 -0.01 0.13; Mo 0.00 2.74 0.14; Mo 0.00 2.21 -3.03; Mo 2.21 0.00 -3.03; Mo -2.21 0.00 -3.03; Mo 0.00 -2.21 -3.03; Mo 2.20 2.20 -1.40; Mo -2.20 2.20 -1.41; Mo 2.20 -2.20 -1.41; Mo -2.20 -2.20 -1.41"}}, {"site_under_the_outermost_atoms_Å": 3.0, "the_guest_lies": "in the site", "formation_energy_eV": {"rev-vdW-DF2": 0.6, "RPBE": 0.7, "BEEF-vdW": 0.61, "r²SCAN+rVV10": 0.51, "range": "0.19 eV, 31% of their mean size", "signs": "agree"}, "energy_over_that_at_4.6_Å_eV": {"rev-vdW-DF2": -0.46, "RPBE": -0.46, "BEEF-vdW": -0.47, "r²SCAN+rVV10": -0.46, "range": "0.01 eV, 2% of their mean size", "signs": "agree"}, "in_rev-vdW-DF2": {"move_off_the_site_Å": 0.01, "height_over_the_clean_face's_outermost_atoms_Å": -3.04, "nearest_neighbours_Å": {"Mo": [2.78, 2.78, 2.78, 2.78, 2.81, 2.82, 2.82, 2.83, 3.01, 3.12, 3.14, 3.14, 3.16, 3.16]}, "bader_charge_e": -0.09, "largest_move_of_a_film_atom_Å": 0.13, "it_and_its_neighbours_Å": "Sn 0.00 0.00 -3.04; Mo 2.28 0.00 -4.62; Mo 0.00 2.29 -4.62; Mo 0.00 -2.29 -4.62; Mo -2.29 0.00 -4.63; Mo -2.26 0.00 -1.37; Mo 0.00 -2.27 -1.37; Mo 0.00 2.28 -1.37; Mo 2.28 0.00 -1.37; Mo 0.12 0.00 -0.03; Mo 0.00 0.00 -6.16; Mo 2.22 2.23 -3.03; Mo 2.22 -2.23 -3.03; Mo -2.23 2.23 -3.01; Mo -2.23 -2.23 -3.01"}}, {"site_under_the_outermost_atoms_Å": 4.6, "the_guest_lies": "in the site", "formation_energy_eV": {"rev-vdW-DF2": 1.05, "RPBE": 1.15, "BEEF-vdW": 1.08, "r²SCAN+rVV10": 0.96, "range": "0.19 eV, 18% of their mean size", "signs": "agree"}, "in_rev-vdW-DF2": {"move_off_the_site_Å": 0.02, "height_over_the_clean_face's_outermost_atoms_Å": -4.57, "nearest_neighbours_Å": {"Mo": [2.79, 2.8, 2.8, 2.81, 2.81, 2.81, 2.81, 2.81, 3.13, 3.14, 3.14, 3.15, 3.15, 3.16]}, "bader_charge_e": -0.17, "largest_move_of_a_film_atom_Å": 0.1, "it_and_its_neighbours_Å": "Sn 0.00 0.00 -4.57; Mo -2.28 0.00 -2.96; Mo 2.30 0.00 -2.97; Mo -0.01 -2.30 -2.96; Mo -0.01 2.30 -2.96; Mo -0.01 2.28 -6.21; Mo 2.28 0.00 -6.21; Mo -2.28 0.00 -6.21; Mo -0.01 -2.28 -6.21; Mo 0.02 0.00 -1.45; Mo 2.22 2.22 -4.59; Mo 2.22 -2.22 -4.59; Mo -2.23 -2.23 -4.58; Mo -2.23 2.22 -4.58; Mo 0.00 0.00 -7.73"}}], "run_times": ["rev-vdW-DF2 single points on a crystal at several volumes in VASP, 2 runs (1 to 2 atoms): 353 to 444 s each on 16 vCPUs (AMD EPYC).", "RPBE single points on a crystal at several volumes in VASP, 2 runs (1 to 2 atoms): 25 to 39 s each on 16 vCPUs (AMD EPYC, Intel Xeon).", "BEEF-vdW single points on a crystal at several volumes in VASP, 2 runs (1 to 2 atoms): 406 to 420 s each on 16 vCPUs (AMD EPYC, Intel Xeon).", "r²SCAN+rVV10 single points on a crystal at several volumes in VASP, 2 runs (1 to 2 atoms): 94 to 303 s each on 16 vCPUs (AMD EPYC).", "a search with the learned potential PET-MAD, 5 runs (56 atoms): 55 to 105 s each on 16 vCPUs (AMD EPYC).", "rev-vdW-DF2 relaxation of a slab in VASP, with the learned potential PET-MAD choosing the steps, 6 runs (56 atoms): 1,156 to 3,651 s each on 16 vCPUs (AMD EPYC).", "rev-vdW-DF2 single point on a slab in VASP, with Bader's charges by critic2, 5 runs (56 atoms): 710 to 1,481 s each on 16 vCPUs (AMD EPYC, Intel Xeon).", "RPBE, BEEF-vdW and r²SCAN+rVV10 single points on a slab in VASP, 5 runs (56 atoms): 3,835 to 5,052 s each on 16 vCPUs (AMD EPYC, Intel Xeon).", "rev-vdW-DF2 test for spin in VASP, 5 runs (56 atoms): 2,550 to 5,127 s each on 16 vCPUs (AMD EPYC)."]}